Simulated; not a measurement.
{"formula": "Gd2CI", "space_group": "P6_3/mmc", "property": "relaxed structure and formation energy", "method": {"name": "r²SCAN", "program": "dft", "known_error": "On compounds other than oxides and halides in our tests, it missed measured formation enthalpies by 0.06 eV per atom and volumes by 1.6% on average. Its competing phases and elements may have used one too. Put on one zero, their energies agreed within 0.13 meV per atom in nine of ten, but about one magnetic run in fifty ended in another state."}, "notes": ["A learned potential took the relaxation's first steps, and DFT finished it. No distortion of lower symmetry was looked for, except any that an order of spins or orbitals brings, so the crystal may be unstable against one.", "The values with spin–orbit coupling rest on a further run, with no atom moved and the spins started along c. All the others leave it out.", "The hull is built from a list of measured and predicted phases of these elements, in the same method. Most of those were relaxed by a learned potential and then loosely by DFT, which in a few left the potential's cell as it was.", "The states at the Fermi level are averaged over about 0.1 eV.", "r²SCAN can choose the wrong magnetic order in a metal."], "structure": {"cell": {"a": 3.822, "c": 14.917}, "sites": [["Gd", "4f", "1/3", "2/3", 0.5848], ["C", "2a", 0, 0, 0], ["I", "2c", "1/3", "2/3", 0.25]], "relaxed_in": "r²SCAN", "before_relaxation": {"source": "a calculated one from the Materials Project", "space_group": "P6_3/mmc", "cell": {"a": 3.823, "c": 14.893}, "sites": [["Gd", "4f", "1/3", "2/3", 0.5849], ["C", "2a", 0, 0, 0], ["I", "2c", "1/3", "2/3", 0.25]]}}, "values": {"formation_energy_eV_per_atom": -0.903, "energy_above_hull_meV_per_atom": 0, "cohesive_energy_eV_per_atom": 5.13, "band_gap_eV": 0.0, "states_at_fermi_level_per_eV_per_atom": 0.26, "unenhanced_sommerfeld_coefficient_mJ_per_K2_per_mol_of_atoms": 0.61, "density_g_per_cm3": 7.98, "volume_Å3_per_atom": 23.59, "magnetic_order": "ferromagnetic", "kind_of_order_is_decided_in_this_method": true, "net_moment_μB_per_formula_unit": 14.78, "formation_energy_with_spin_orbit_eV_per_atom": -0.897, "band_gap_with_spin_orbit_eV": 0.0, "states_at_fermi_level_with_spin_orbit_per_eV_per_atom": 0.26, "dimensions_of_bonding": 3, "is_polar": false, "nearest_neighbours_Å": {"Gd–C": 2.54, "Gd–I": 3.31}, "neighbours": {"Gd": "3 C at 2.54 Å, 3 I at 3.31 Å and 3 Gd at 3.36 Å [GdC₃I₃ octahedron, angles 71 to 97°]", "C": "6 Gd at 2.54 Å", "I": "6 Gd at 3.31 Å"}, "lowest_mixture_of_other_formulas": [{"formula": "Gd3CI3", "space_group": "P2_1/m", "share_of_atoms": 0.5, "formation_energy_eV_per_atom": -1.187, "structure_is_from": "the Materials Project"}, {"formula": "Gd2C", "space_group": "R-3m", "share_of_atoms": 0.321, "formation_energy_eV_per_atom": -0.334, "structure_is_from": "the Materials Project"}, {"formula": "Gd2C2I", "space_group": "C2/c", "share_of_atoms": 0.179, "formation_energy_eV_per_atom": -0.808, "structure_is_by_analogy": true}], "energy_above_that_mixture_meV_per_atom": -58}, "notes_on_the_results": {"notes": ["The formation energy is relative to ferromagnetic hcp Gd, graphite and solid I₂.", "Another structure of this formula, one built by analogy with a form of Gd₂CCl, in space group R-3m, lies 15 meV per atom above the crystal.", "The relaxed crystal is itself among the listed phases, one from the Materials Project, and the Materials Project or the COD lists a sample in its space group.", "Its electrons could fill whole bands, but these overlap the next by at least 1.11 eV."]}, "run_times": {"relaxation_and_ground_state": ["r²SCAN single point, 6 runs (8 atoms, spin-polarised): from 10 s (72 k-points) to 30 s (676 k-points) on 4 vCPUs (AMD EPYC), summing to 1.9 min.", "r²SCAN single point, 6 runs (spin-polarised): from 13 s (16 atoms, 150 k-points, light settings) to 94 s (32 atoms, 144 k-points, light settings) on 16 vCPUs (AMD EPYC), summing to 2.7 min.", "r²SCAN relaxation (8 atoms, 300 k-points, spin-polarised, 6 steps): 15 s on 16 vCPUs (AMD EPYC).", "r²SCAN single point (8 atoms, 300 k-points, spin-polarised, light settings): 55 s on 4 vCPUs (AMD EPYC).", "r²SCAN single point with band energies, 3 runs (8 atoms, 676 k-points, spin-polarised): from 13 s (bands at 24 k-points) to 18 s (bands at 123 k-points) on 16 vCPUs (AMD EPYC), summing to 44 s.", "r²SCAN single point with density of states (8 atoms, 128 k-points, 1,024-point k-mesh for the density of states, spin-polarised): 9 s on 16 vCPUs (AMD EPYC).", "r²SCAN+SOC single point with density of states (8 atoms, 128 k-points, 1,024-point k-mesh for the density of states): 2.0 min on 16 vCPUs (AMD EPYC).", "Together these used 1.7 vCPU-hours."]}}